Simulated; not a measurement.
{"formula": "ZnZrN2", "space_group": "P3m1", "property": "point defect", "of": {"defect": "Zn on Zr's site"}, "method": {"name": "HSE06 supercell at one k-point, with the atoms held where r²SCAN left them after a search in PBEsol, and corrected for its size", "program": "VASP 6.6.1, with our DFT code for the band gap and the permittivities, and pydefect 0.10.1 for the correction", "known_error": "This sort of defect wasn't checked systematically, but donors' levels deeper than 0.1 eV were 0.3 eV from measured ones on average, and anion vacancies' 0.5 eV."}, "notes": ["Charges from 0 to −2 were calculated, in a supercell of 72 atoms whose images lie 9.8 Å apart. There, at one mean-value k-point, away from Γ, VASP relaxed nine defect structures with PBEsol, and then, with r²SCAN, the best at each charge that the defect held. A relaxation stops, often at its first step in the second functional, once it is predicted to gain under 4 meV more in the first or 8 meV in the second, and that gain is counted. One that runs out of steps may have up to 50 meV left. The size correction (after Kumagai and Oba) uses a static permittivity of 14 to 48 by axis.", "Only the nearest neighbours are listed, so longer bonds may be left out.", "The remaining notes are on the crystal's structure and ground state.", "The gap in r²SCAN is typically 20 to 30% too narrow, by our tests."], "caution": "Some of these results are doubtful; see the notes after them.", "values": {"host_band_gap_eV": 3.21, "stable_charges": [0, -1, -2], "further_charges_may_be_stable": true, "transition_levels": [{"charges": "0/-1", "above_valence_band_eV": null, "below_conduction_band_eV": null}, {"charges": "-1/-2", "above_valence_band_eV": null, "below_conduction_band_eV": null}]}, "structure": {"cell": {"a": 3.279, "c": 5.274}, "sites": [["Zn", "1a", 0, 0, 0], ["Zr", "1b", "1/3", "2/3", 0.4479], ["N", "1a", 0, 0, 0.6332], ["N", "1c", "2/3", "1/3", 0.1898]], "relaxed_in": "r²SCAN", "starting_structure": "a calculated one from the Materials Project"}, "ground_state": {"method": "r²SCAN", "program": "our DFT code", "energy_above_hull_meV_per_atom": 0, "magnetic_order": "none"}, "notes_on_the_results": {"notes": ["VASP then ran HSE06 on two of the defect's structures and on the perfect cell, with the atoms held. Those are the states that were stable in r²SCAN or might become so, and the hybrid hasn't tested any other charge. The valence-band top is the perfect cell's highest level, moved by r²SCAN's step from its k-point to the true top, and the gap of 3.2 eV is HSE06's by our DFT code.", "A carrier is widely spread in the hybrid. In so small a cell its exchange with itself and the size correction then make its level too deep, so that isn't settled. In our tests such acceptors came out 0.15 to 0.35 eV deeper than measured.", "As the Fermi level rises through the gap, the defect's charge goes from 0 to −1, then −2. (0/−1) isn't settled: at a charge of 0, a further hole may well be held like the one before it, but this method can't show by how much. (−1/−2) isn't settled, and came out 0.32 eV above the valence-band top and 2.89 eV below the conduction-band bottom. It isn't known whether the defect can turn positive.", "Counting from the valence-band top, the study from r²SCAN's energies, in the same gap, has (0/−1) not settled; (−1/−2) not settled. Not all of that study's levels are settled.", "At a charge of −2, it has 3 N at 1.99 Å, where Zr had 6 N at 2.13 to 2.33 Å (of which 3 N are now 2.86 Å away), and lies 0.6 Å off the site. At a charge of −1, with one unpaired electron and 45% of the atoms' spin on three N, it has 3 N at 1.98 Å, where Zr had 6 N at 2.13 to 2.33 Å (of which 3 N are now 2.89 Å away), and lies 0.6 Å off the site.", "At a charge of −1 a carrier has a wide orbital, which in so small a cell gains up to 0.15 eV too much by exchange with itself, so it may be bound that much less. At a charge of −1 the structure wasn't relaxed in the hybrid, and may spread the hole too far in so polar a crystal, so its level may be deeper.", "HSE06 often makes so wide a gap too narrow, by a few tenths of an eV or, in the widest, by over 2 eV, so levels may lie further from one edge or both than is given, and one just inside the true gap may be missed."]}, "run_times": {"this_property": ["Our DFT code, r²SCAN single point (4 atoms, 240 k-points): 5 s on 4 vCPUs (AMD EPYC).", "Our DFT code, HSE06 single point with band energies, 2 runs (4 atoms, 240 k-points): 15 s (bands at 1 k-point) and 16 s (bands at 2 k-points) on 16 vCPUs (AMD EPYC).", "Our DFT code, r²SCAN single point with band energies (4 atoms, 450 k-points, bands at 4 k-points): 5 s on 4 vCPUs (AMD EPYC).", "Our DFT code, r²SCAN DFPT Γ-point phonons, permittivity and Born charges with their ground state (4 atoms, 240 k-points, further k-points of its own for the field's response): 20 s on 4 vCPUs (AMD EPYC).", "pydefect, finite-size charge corrections, 18 runs: 2 to 4 s each on 4 vCPUs, summing to 53 s.", "Its runs, timed or not, include those on the perfect crystal, and the semilocal search for the defect's structures."]}}